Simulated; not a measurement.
{"formula": "AcSbBr6", "space_group": "C2/m", "property": "refractive index and optical absorption", "method": {"name": "r²SCAN+rVV10 by independent particles, moved to HSE06's gap, without excitons, local fields, phonons or spin–orbit coupling", "program": "dft", "known_error": "In our tests on 54 crystals with direct gaps over 1.2 eV, it missed the refractive index measured below the gap by 3% on average, while Abbe numbers were about a quarter too high, and absorption near the edge was often only half the measured."}, "notes": ["Local fields would lower the index and the absorption most for light polarised perpendicular to its layers. In our tests on four layered semiconductors, that index less the one within the layers was 0.2 to 0.6 too high, so a large birefringence may be half the real one, and a small one many times too small or of the wrong sign. If p, d or f levels of Sb form a band edge, spin–orbit coupling mixes them, which can shrink the spread between polarisations.", "The onsets share the error of HSE06's gap. In our tests on 31 oxides and halides of Zn, Cd, Ga, In, Ge, Sn or Sb, HSE06's gap was nearly always narrower than the measured one, by 0.55 eV on average.", "Coordinates of k are in the reciprocal axes of the conventional cell.", "The remaining notes are on the crystal's structure and ground state.", "The gap of a halide in r²SCAN+rVV10 is typically 25 to 35% too narrow, by our tests.", "With spin–orbit coupling a gap in r²SCAN+rVV10 is usually too narrow, so it needn't be nearer the real one than the gap without."], "caution": "Some of these results are doubtful; see the notes after them.", "values": {"refractive_index_at_long_wavelengths": 2.14, "electronic_permittivity": 4.58, "refractive_index_at_589_nm": 2.28, "refractive_index_at_589_nm_by_polarisation": {"along b": 2.19, "at 52° from a": 2.28, "at 36° from c": 2.35}, "birefringence_at_long_wavelengths": 0.102, "birefringence_at_589_nm": 0.152, "abbe_number": 10, "onset_of_direct_absorption_at_1_per_μm_eV": 3.3, "onset_above_band_gap_eV": 0.06, "onset_of_direct_absorption_at_10_per_μm_eV": 3.38, "direct_absorption_at_589_nm_per_μm": 0, "efficiency_of_an_ideal_solar_cell_0.5_μm_thick_by_direct_absorption_percent": 2.2}, "structure": {"cell": {"a": 7.274, "b": 11.612, "c": 7.183, "beta": 106.4}, "sites": [["Ac", "2a", 0, 0, 0], ["Sb", "2d", 0, 0.5, 0.5], ["Br", "4i", 0.2423, 0, 0.7235], ["Br", "8j", 0.2209, 0.3303, 0.742]], "relaxed_in": "r²SCAN+rVV10", "starting_structure": "a calculated one from the Alexandria database"}, "ground_state": {"method": "r²SCAN+rVV10", "program": "dft", "energy_above_hull_meV_per_atom": 124, "magnetic_order": "none"}, "notes_on_the_results": {"notes": ["Every transition is moved up by 0.42 eV, which makes the least direct gap 3.30 eV, as in HSE06. The band gap in HSE06 is 3.24 eV, and without phonons nothing is absorbed between the two.", "The transition across r²SCAN+rVV10's least direct gap, at the zone-boundary point k = (0, 0, 0.5), is allowed: its Kane energy 2|p|²/m is 2.30 eV, as a mean over polarisations.", "Some polarisation reaches 1 per μm at 3.30 eV, and at 3.73 eV all of them do, a spread of 0.43 eV. The first polarisation lies at 28° from c and the last along b, 90° apart.", "Up to 10 eV, the mean ε₂, smoothed by 0.1 eV, has peaks of 6.3 at 4.1 eV, 6.3 at 5.5 eV, 5.2 at 6.3 eV and 4.3 at 8.2 eV.", "Spin–orbit coupling, which is left out, narrows the least direct gap by 0.20 eV, and may move the onsets by as much."]}, "run_times": {"this_property": ["HSE06 single point with band energies (8 atoms, 30 k-points, bands at 7 k-points): 18 s on 16 vCPUs (Intel Xeon).", "r²SCAN+rVV10 single point with independent-particle optics, 2 runs (8 atoms, 63 k-points): 68 s (1 k-point for the optics, 33 empty bands) and 12 min (62 empty bands, k·p interpolation between the k-points) on 4 vCPUs (Intel Xeon).", "Together these used 58 vCPU-minutes."]}}